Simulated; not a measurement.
{"formula": "TaPt3Cu", "space_group": "C2/c", "property": "relaxed structure and formation energy", "method": {"name": "r²SCAN", "program": "our DFT code", "known_error": "On alloys and other crystals with few anions or none in our tests, it missed measured formation enthalpies by 0.05 eV per atom and volumes by 1.5% on average. Its competing phases and elements may have used any of our builds. Put on one zero, their energies agreed within 0.13 meV per atom in nine of ten, but about one magnetic run in fifty ended in another state."}, "notes": ["A learned potential took the relaxation's first steps, and DFT finished it. No distortion of lower symmetry was looked for, except any that an order of spins or orbitals brings, so the crystal may be unstable against one.", "The values with spin–orbit coupling rest on a further run, with no atom moved. All the others leave it out. In our tests on six compounds, our DFT code and VASP differed by 0.01 eV per atom on average in the coupling's effect on the formation energy.", "The hull is built from a list of measured and predicted phases of these elements, in the same method. Most of those were relaxed by a learned potential and then loosely by DFT, which in a few left the potential's cell as it was.", "In our tests the cohesive energies of 22 transition metals missed by 0.4 eV per atom on average, and a compound carries its elements' errors in proportion.", "The states at the Fermi level are averaged over about 0.1 eV.", "A label such as Pt1 counts that element's sites, in the structure's order.", "The formation energy is relative to bcc Ta, fcc Pt and fcc Cu.", "Our list of phases has no other structure of this formula, so none was compared."], "values": {"formation_energy_eV_per_atom": -0.558, "energy_above_hull_meV_per_atom": 63, "cohesive_energy_eV_per_atom": 6.34, "band_gap_eV": 0.0, "states_at_fermi_level_per_eV_per_atom": 0.45, "unenhanced_sommerfeld_coefficient_mJ_per_K2_per_mol_of_atoms": 1.05, "density_g_per_cm3": 18.4, "volume_Å3_per_atom": 14.98, "magnetic_order": "none", "formation_energy_with_spin_orbit_eV_per_atom": -0.543, "band_gap_with_spin_orbit_eV": 0.0, "states_at_fermi_level_with_spin_orbit_per_eV_per_atom": 0.47, "dimensions_of_bonding": 3, "is_polar": false, "nearest_neighbours_Å": {"Pt–Cu": 2.69, "Ta–Pt": 2.69, "Pt–Pt": 2.73}, "neighbours": {"Ta": "9 Pt at 2.69 to 2.85 Å and 3 Cu (2 at 2.78 and 1 at 2.89 Å) [cuboctahedron]", "Pt1": "3 Cu (2 at 2.69 and 1 at 2.87 Å), 2 Ta at 2.69 Å and 7 Pt at 2.73 to 2.84 Å [cuboctahedron]", "Pt2": "4 Pt (1 at 2.73, 1 at 2.77 and 2 at 2.78 Å), 4 Cu (2 at 2.76 and 2 at 2.77 Å) and 4 Ta at 2.77 Å [cuboctahedron]", "Pt3": "3 Ta (2 at 2.70 and 1 at 2.85 Å), 2 Cu at 2.71 Å and 7 Pt at 2.77 to 2.83 Å [cuboctahedron]", "Cu": "9 Pt at 2.69 to 2.87 Å and 3 Ta (2 at 2.78 and 1 at 2.89 Å) [cuboctahedron]"}, "lowest_mixture_of_other_formulas": [{"formula": "TaPt3", "space_group": "P2_1/m", "share_of_atoms": 0.6, "formation_energy_eV_per_atom": -0.769, "structure_is_from": "the Materials Project"}, {"formula": "PtCu3", "space_group": "Pm-3m", "share_of_atoms": 0.2, "formation_energy_eV_per_atom": -0.158, "structure_is_from": "the Materials Project"}, {"formula": "TaPt2Cu", "space_group": "Pmmn", "share_of_atoms": 0.2, "formation_energy_eV_per_atom": -0.642, "structure_is_from": "OQMD"}], "energy_above_that_mixture_meV_per_atom": 63}, "structure": {"cell": {"a": 4.729, "b": 14.115, "c": 4.71, "beta": 107.69}, "sites": [["Ta", "4e", 0, 0.1473, 0.25], ["Pt", "4e", 0, 0.556, 0.25], ["Pt", "4e", 0, 0.7496, 0.25], ["Pt", "4e", 0, 0.9457, 0.25], ["Cu", "4e", 0, 0.3524, 0.25]], "relaxed_in": "r²SCAN", "before_relaxation": {"source": "a calculated one from the Alexandria database", "space_group": "C2/c", "cell": {"a": 4.776, "b": 14.217, "c": 4.757, "beta": 107.91}, "sites": [["Ta", "4e", 0, 0.1472, 0.25], ["Pt", "4e", 0, 0.5561, 0.25], ["Pt", "4e", 0, 0.7496, 0.25], ["Pt", "4e", 0, 0.9459, 0.25], ["Cu", "4e", 0, 0.3522, 0.25]]}}, "notes_on_the_results": {"notes": ["No lower state came from starting with parallel spins."]}, "run_times": {"relaxation_and_ground_state": ["The learned potential PET-MAD, first guess at the structure, which DFT may not use (10 atoms): 12 s on 4 vCPUs (AMD EPYC).", "Our DFT code, r²SCAN single point, 2 runs (10 atoms): 15 s (240 k-points, light settings) and 21 s (60 k-points, spin-polarised) on 4 vCPUs (Intel Xeon).", "Our DFT code, r²SCAN single point, 3 runs (10 atoms): from 7 s (240 k-points, spin-polarised, light settings) to 17 s (675 k-points) on 16 vCPUs (Intel Xeon), summing to 41 s.", "Our DFT code, r²SCAN relaxation (10 atoms, 240 k-points, 6 steps): 17 s on 16 vCPUs (Intel Xeon).", "Our DFT code, r²SCAN single point with band energies (10 atoms, 336 k-points, bands at 474 k-points): 32 s on 16 vCPUs (Intel Xeon).", "Our DFT code, r²SCAN single point with density of states (10 atoms, 160 k-points, 1,280-point k-mesh for the density of states): 9 s on 16 vCPUs (AMD EPYC).", "Our DFT code, r²SCAN+SOC single point with density of states (10 atoms, 160 k-points, 1,280-point k-mesh for the density of states): 36 s on 16 vCPUs (AMD EPYC).", "Together these used 39 vCPU-minutes."]}}